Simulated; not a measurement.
{"title": "On fluorinated α-Al₂O₃(0001), with 15.3 F per nm², Si(CH₃)₃(OCH₃) hands one OCH₃ to one Al atom, and leaves with one of the surface's halogen atoms", "sort": "barrier of a ligand exchange", "process": "A model of a step in thermal atomic layer etching. Materials and reagents are varied systematically, so this pair needn't be a known or workable etch.", "equation": "F* + Si(CH₃)₃(OCH₃) → OCH₃* + SiF(CH₃)₃", "notation": "A star marks what is bound to the surface. Each gas is the one written molecule, though some would condense or form dimers, as those of Al and Ga do strongly.", "surface": "fluorinated α-Al₂O₃(0001), with 15.3 F per nm². The reacting atom is one of the top Al atoms, chosen for its bonds to F. It starts with 3 O and 3 F as neighbours, of which no F is terminal. Only paths that hand the ligand to that atom were searched.", "series": [{"series": "On fluorides and fluorinated surfaces, Si(CH₃)₃(OCH₃) hands one OCH₃ to a metal atom, and leaves with one of the surface's halogen atoms", "what_changes": "the surface", "here": "fluorinated α-Al₂O₃(0001), with 15.3 F per nm²"}, {"series": "On fluorinated α-Al₂O₃(0001), with 15.3 F per nm², a reagent hands one OCH₃ to one Al atom, and leaves with one of the surface's halogen atoms", "what_changes": "the reagent", "here": "Si(CH₃)₃(OCH₃)"}, {"series": "On fluorinated α-Al₂O₃(0001), with 15.3 F per nm², Si(CH₃)₃L hands one L to one Al atom, and leaves with one of the surface's halogen atoms", "what_changes": "the ligand L", "here": "OCH₃"}], "method": {"slab": "The slab was cut from the bulk crystal, with 4 Al–O₃–Al layers, of which the lowest is held. Each outer Al and its three O were replaced by three F. Its back has the same ending, which is held too. For this record DFT relaxed all but the 28 held atoms of the slab's 126 (Al₄₂O₄₂F₄₂), in a periodic cell of 12.58 by 12.58 Å at 120° (1.37 nm²) that is 25 Å high.", "dft": "Plane-wave PAW DFT, with a cutoff of 570 eV (around which the plane waves fade out), the Γ point alone, Gaussian smearing of 0.02 eV and a dipole correction. Each gas is one molecule in a box, at the same cutoff. Structures were converged on r²SCAN+rVV10's own forces, to 0.03 eV/Å unless a doubt says otherwise, by our optimiser, in which a learned potential only chooses the next point. Each energy is then a single point with a search for lower electronic states, magnetic ones included. The values in HSE06-D3(BJ), rev-vdW-DF2, RPBE and ωB97M-V are such single points on r²SCAN+rVV10's structures, and not those methods' own minima or saddles. RPBE has no dispersion term, so can put a state that dispersion binds, as it does a large adsorbed molecule, far too high.", "search": "Paths were searched with the potential PET-MAD (PET-MAD-S 1.6, learned from r²SCAN without spin), with D3(BJ) added. From 16 choices of reacting atoms it relaxed 206 poses with the bonds half made, tried to climb from 44 of them to saddles, and drove the bonds from 20 other starts, and found 37 paths, repeats included. The choices were of these sorts: Si goes to a bridging F of the same Al atom; Si goes to a bridging F that isn't bonded to that Al atom. 6 of the lowest paths were then tried in DFT. The record gives one that runs downhill from the gas if there is one, and otherwise the lowest, preferring those without side reactions. Each saddle has a negative curvature in DFT, and was followed down on both sides. A lower path, or another reaction altogether, may exist. Any barrier between the gas and the path's start wasn't searched for in DFT. Where a path's products lie above its saddle, it was ranked mostly by their energy in the potential. The potential also searched for deeper bound states, from about 30 starts in which the ligand had already passed. In r²SCAN+rVV10, none had a rise to the products over 0.1 eV above the path's largest.", "zero_point_terms": "They are harmonic, from the vibrations of 18 atoms at and around the reacting bonds, with all the others held. None is given for a value whose free molecule isn't wholly among those atoms.", "warnings": "The optimiser's points go through the program's interface for dynamics, which can warn of a trajectory's energy whenever the search jumps to an unrelated structure. A real change of electronic state at a given structure shows against its single point, and is then listed as a doubt."}, "known_errors": ["This sort missed our check against the temperatures at which chlorosilanes begin to exchange Cl for F on fluoride powders, which tests only an order. Over 14 cases, the path's highest point over the free reagent in r²SCAN+rVV10 put 16 of 22 like pairs (73%) in the measured order, where the mark was 75% and chance gives 50%. No other reagent or sort of surface was tested. Si(CH₃)₄, which doesn't react, lay above SiCl₄ on 5 of the 5 fluorides that have both values, where the mark was 5 of 6. No single step's measured barrier was found.", "A search with twice the effort and another seed led DFT to a highest saddle or a product over 0.1 eV lower in 8 of 28 repeated cases (by up to 1.19 eV), and to another sort of outcome in 3. On bare oxides alone, it found a lower one in 4 of 7. A finer k-mesh changed 14 cases' energies by 0.003 eV on average (0.4% of their mean size), and by at most 0.01.", "Molecules and crystals passed our check of the changes between like cases, against measured or tabulated enthalpies, which include the vibrations that these energies lack. r²SCAN+rVV10's mean errors, with their shares of the enthalpies' mean size, were 0.17 eV (5%) for 19 sublimations of halides, 0.10 eV (9%) for 13 gaseous dimers and adducts, 0.31 eV (33%) for 9 gas reactions that each exchange two to four F for Cl (half of it from InF₃ alone) and 0.33 eV (35%) for 4 reactions that form gaseous acetylacetonates. In the first two groups its values mostly lie above the enthalpies. On r²SCAN+rVV10's structures the four shares were 4, 8, 50 and 52% in HSE06-D3(BJ); 11, 10, 39 and 46% in rev-vdW-DF2; 43, 42, 41 and 53% in RPBE; 4, 5, 35 and 24% in ωB97M-V.", "Energies are electronic ones, extrapolated to no smearing, with no zero-point, thermal or entropy terms and no spin–orbit coupling. They hold for this slab and coverage, and the slab's size wasn't varied for this case."], "doubts": ["Its metal atoms are sixfold, under a closed layer of bridging F, so it's probably far less reactive than a rough fluorinated surface.", "Some of these results are doubtful; see the notes after them."], "reacting_bonds": {"site_and_mechanism": "Si goes to a bridging F of the same Al atom", "bonds_to_form": ["O140–Al104", "Si127–F116"], "bonds_to_break": ["Si127–O140"], "bonds_free_to_break_or_stay": ["F116–Al96", "F116–Al104"]}, "outcome": "One saddle was found on the path. The step's largest rise is from the path's start to the products apart.", "values": [{"quantity": "barrier", "definition": "The energy of the saddle less that of the path's start.", "eV": {"r²SCAN+rVV10": 2.55, "HSE06-D3(BJ)": 2.58, "rev-vdW-DF2": 2.24, "RPBE": 2.02, "ωB97M-V": 2.45}, "agreement": "The slab's 4 methods with dispersion span 0.34 eV, or 13% of r²SCAN+rVV10's value.", "zero_point_term_to_add_eV": {"r²SCAN+rVV10": -0.03}}, {"quantity": "saddle's energy from the gas", "definition": "The energy of the saddle less that of the reactants apart. It's negative where the saddle lies below the gas's level.", "eV": {"r²SCAN+rVV10": 2.13, "HSE06-D3(BJ)": 2.08, "rev-vdW-DF2": 1.88, "RPBE": 2.27, "ωB97M-V": 2.0}, "agreement": "The slab's 4 methods with dispersion agree on the sign, and span 0.25 eV, or 12% of r²SCAN+rVV10's value. RPBE, without dispersion, has the same sign as r²SCAN+rVV10."}, {"quantity": "reverse barrier", "definition": "The energy of the saddle less that of the path's end.", "eV": {"r²SCAN+rVV10": 0.72, "HSE06-D3(BJ)": 0.75, "rev-vdW-DF2": 0.69, "RPBE": 0.83, "ωB97M-V": 0.72}, "agreement": "The slab's 4 methods with dispersion span 0.06 eV, or 8% of r²SCAN+rVV10's value.", "zero_point_term_to_add_eV": {"r²SCAN+rVV10": -0.02}}, {"quantity": "largest rise", "definition": "Each method's own largest rise from one state to a later one, between the reactants and the products, among the states that it calculated. In r²SCAN+rVV10 it's from the path's start to the products apart.", "eV": {"r²SCAN+rVV10": 2.97, "HSE06-D3(BJ)": 2.96, "rev-vdW-DF2": 2.55, "RPBE": 2.27, "ωB97M-V": 2.89}, "agreement": "The slab's 4 methods with dispersion span 0.42 eV, or 14% of r²SCAN+rVV10's value."}, {"quantity": "adsorption energy", "definition": "The energy of the path's start less that of the reactants apart. It's negative where the gas binds, before it reacts. Only places near the reacting sites were searched.", "eV": {"r²SCAN+rVV10": -0.42, "HSE06-D3(BJ)": -0.5, "rev-vdW-DF2": -0.35, "RPBE": 0.26, "ωB97M-V": -0.45}, "agreement": "The slab's 4 methods with dispersion agree on the sign, and span 0.15 eV, or 36% of r²SCAN+rVV10's value. RPBE, without dispersion, has the opposite sign to r²SCAN+rVV10."}, {"quantity": "reaction energy", "definition": "The energy of the products apart less that of the reactants apart. It's negative where the step releases energy. The surface after was relaxed from this path's end, and may not be in its lowest form.", "eV": {"r²SCAN+rVV10": 2.55, "HSE06-D3(BJ)": 2.46, "rev-vdW-DF2": 2.19, "RPBE": 1.63, "ωB97M-V": 2.44}, "agreement": "The slab's 4 methods with dispersion agree on the sign, and span 0.36 eV, or 14% of r²SCAN+rVV10's value. RPBE, without dispersion, has the same sign as r²SCAN+rVV10."}, {"quantity": "reaction energy before anything leaves", "definition": "The energy of the path's end less that of the reactants apart.", "eV": {"r²SCAN+rVV10": 1.41, "HSE06-D3(BJ)": 1.34, "rev-vdW-DF2": 1.19, "RPBE": 1.44, "ωB97M-V": 1.28}, "agreement": "The slab's 4 methods with dispersion agree on the sign, and span 0.22 eV, or 16% of r²SCAN+rVV10's value. RPBE, without dispersion, has the same sign as r²SCAN+rVV10."}, {"quantity": "desorption energy of what leaves", "definition": "The energy of the products apart less that of the path's end. It includes the surface's relaxation afterwards, and no barrier to it was searched for.", "eV": {"r²SCAN+rVV10": 1.14, "HSE06-D3(BJ)": 1.13, "rev-vdW-DF2": 1.0, "RPBE": 0.19, "ωB97M-V": 1.16}, "agreement": "The slab's 4 methods with dispersion agree on the sign, and span 0.16 eV, or 14% of r²SCAN+rVV10's value. RPBE, without dispersion, has the same sign as r²SCAN+rVV10."}, {"quantity": "reaction energy once the surface has settled", "definition": "The same equation's energy, with the surface after in the lowest form that a separate search found for the ligand on that atom. It was relaxed by DFT, at a cutoff of 570 eV throughout, and no path to it was calculated. This record's doubts don't cover that form.", "eV": {"r²SCAN+rVV10": -0.38, "rev-vdW-DF2": -0.38, "RPBE": -0.13, "HSE06-D3(BJ)": -0.43, "ωB97M-V": -0.44}, "agreement": "The slab's 4 methods with dispersion agree on the sign, and span 0.06 eV, or 16% of r²SCAN+rVV10's value. RPBE, without dispersion, has the same sign as r²SCAN+rVV10."}], "notes": ["No rate is given, since the barrier or the vibrations that were calculated don't support one."], "states": {"about": "All of these are r²SCAN+rVV10's, unless a key names another method. An atom's number is its place in the cell, and a bonded neighbour is any atom within about 1.3 times the sum of the covalent radii, which at a saddle can be a mere contact. Energies count from the surface before the step, with any arriving gas far away. An imaginary wavenumber is from DFT's curvature along a direction that the optimiser's model gave, so its size is a lower limit. A slab's gap and edges are those of the whole thin slab at its k-points, surface states and underside included, so they aren't the material's own. Where a molecule has no bound empty level, its LUMO is a state of its box. The dipole is the whole cell's, and is positive where its positive end is on top.", "in_order": [{"state": "the surface before the step", "is": "a minimum", "lengths_Å": {"F116–Al96": 1.84, "F116–Al104": 1.76}, "bonded_neighbours_Å": {"Al96": "F122 1.84, F115 1.84, F116 1.84, O74 1.88, O78 1.88, O83 1.88", "Al104": "F113 1.76, F116 1.76, F120 1.76, O79 1.92, O74 1.92, O73 1.92", "F116": "Al104 1.76, Al96 1.84"}, "bader_charges_e": {"Al96": 2.62, "Al104": 2.62, "F116": -0.89}, "gap_eV": {"r²SCAN+rVV10": 7.71, "HSE06-D3(BJ)": 8.7}, "band_edges_from_the_vacuum_eV": {"r²SCAN+rVV10": {"highest_filled": -9.32, "lowest_empty": -1.61}, "HSE06-D3(BJ)": {"highest_filled": -10.19, "lowest_empty": -1.5}}, "dipole_e_Å": -0.04}, {"state": "the arriving gas", "is": "a molecule of SiC₄H₁₂O", "lengths_Å": {"Si127–O140": 1.65}, "bonded_neighbours_Å": {"Si127": "O140 1.65, C132 1.86, C128 1.87, C136 1.87", "O140": "C141 1.41, Si127 1.65"}, "bader_charges_e": {"Si127": 3.05, "O140": -1.42}, "homo_lumo_gap_eV": {"r²SCAN+rVV10": 6.26, "HSE06-D3(BJ)": 6.69}}, {"state": "the path's start", "is": "a minimum", "energy_eV": -0.42, "lengths_Å": {"O140–Al104": 3.38, "Si127–F116": 3.83, "Si127–O140": 1.66, "F116–Al96": 1.84, "F116–Al104": 1.75}, "bonded_neighbours_Å": {"Al96": "F116 1.84, F122 1.84, F115 1.85, O74 1.88, O78 1.89, O83 1.89", "Al104": "F116 1.75, F113 1.75, F120 1.76, O74 1.93, O73 1.93, O79 1.93", "F116": "Al104 1.75, Al96 1.84", "Si127": "O140 1.66, C136 1.86, C128 1.87, C132 1.87", "O140": "C141 1.42, Si127 1.66"}, "bader_charges_e": {"Al96": 2.62, "Al104": 2.62, "F116": -0.89, "Si127": 3.05, "O140": -1.41, "sum over the atoms from the gas": 0.03}, "gap_eV": {"r²SCAN+rVV10": 5.03, "HSE06-D3(BJ)": 5.9}, "dipole_e_Å": 0.12}, {"state": "the saddle", "is": "a saddle", "energy_eV": 2.13, "lengths_Å": {"O140–Al104": 1.72, "Si127–F116": 2.03, "Si127–O140": 2.14, "F116–Al96": 3.11, "F116–Al104": 1.72}, "angles_deg": {"Si127–O140–Al104": 101, "F116–Al104–O140": 86, "O140–Si127–F116": 68, "Al96–F116–Si127": 149, "Al104–F116–Si127": 105}, "imaginary_wavenumber_per_cm": 172, "bonded_neighbours_Å": {"Al96": "O74 1.75, O78 1.81, O83 1.85, F115 1.86, F122 1.88", "Al104": "F120 1.67, F113 1.67, F116 1.72, O140 1.72", "F116": "Al104 1.72, Si127 2.03", "Si127": "C128 1.85, C136 1.86, C132 1.86, F116 2.03, O140 2.14", "O140": "C141 1.42, Al104 1.72, Si127 2.14"}, "bader_charges_e": {"Al96": 2.6, "Al104": 2.62, "F116": -0.89, "Si127": 2.97, "O140": -1.44}, "gap_eV": {"r²SCAN+rVV10": 5.88, "HSE06-D3(BJ)": 6.94}, "dipole_e_Å": 1.53, "other_bonds_since_the_reactants": "O73–Al104, O74–Al104 and O79–Al104 parted"}, {"state": "the path's end", "is": "a minimum", "energy_eV": 1.41, "lengths_Å": {"O140–Al104": 1.68, "Si127–F116": 1.71, "Si127–O140": 3.23, "F116–Al96": 4.08, "F116–Al104": 1.88}, "bonded_neighbours_Å": {"Al96": "O74 1.74, O78 1.82, O83 1.86, F115 1.86, F122 1.87", "Al104": "O140 1.68, F120 1.71, F113 1.72, F116 1.88, F110 2.01", "F116": "Si127 1.71, Al104 1.88", "Si127": "F116 1.71, C136 1.84, C128 1.84, C132 1.84", "O140": "C141 1.41, Al104 1.68"}, "bader_charges_e": {"Al96": 2.6, "Al104": 2.62, "F116": -0.9, "Si127": 3.02, "O140": -1.42}, "gap_eV": {"r²SCAN+rVV10": 6.21, "HSE06-D3(BJ)": 7.0}, "dipole_e_Å": 1.28, "other_bonds_since_the_reactants": "Al104–F110 formed, and O73–Al104, O74–Al104 and O79–Al104 parted"}, {"state": "the surface after the step", "is": "a minimum", "lengths_Å": {"O140–Al104": 1.64}, "bonded_neighbours_Å": {"Al96": "O74 1.75, O78 1.82, O83 1.86, F115 1.86, F122 1.86", "Al104": "O140 1.64, F120 1.69, F113 1.72, F110 1.79", "O140": "C141 1.41, Al104 1.64"}, "bader_charges_e": {"Al96": 2.61, "Al104": 2.62, "O140": -1.45}, "gap_eV": {"r²SCAN+rVV10": 6.19, "HSE06-D3(BJ)": 7.18}, "band_edges_from_the_vacuum_eV": {"r²SCAN+rVV10": {"highest_filled": -7.52, "lowest_empty": -1.33}, "HSE06-D3(BJ)": {"highest_filled": -8.38, "lowest_empty": -1.2}}, "dipole_e_Å": 0.65, "other_bonds_since_the_reactants": "Al104–F110 formed, and O73–Al104, O74–Al104, O79–Al104 and Al95–F110 parted"}, {"state": "the leaving gas", "is": "a molecule of SiC₃H₉F", "lengths_Å": {"Si127–F116": 1.61}, "bonded_neighbours_Å": {"F116": "Si127 1.61", "Si127": "F116 1.61, C132 1.86, C128 1.86, C136 1.86"}, "bader_charges_e": {"F116": -0.88, "Si127": 3.06}, "homo_lumo_gap_eV": {"r²SCAN+rVV10": 7.31, "HSE06-D3(BJ)": 7.63}}]}, "structures": {"about": "Positions in Å of the reacting groups and the atoms that hold them, with the vacuum along +z. The minima and saddles are r²SCAN+rVV10's. The slab is periodic in its plane, so two bonded atoms may be printed a cell apart.", "the path's start": "O73 7.40 11.85 10.24; O74 6.57 9.45 10.24; O78 5.80 6.71 10.24; O79 4.90 11.37 10.24; O83 3.81 8.74 10.24; Al96 5.39 8.30 11.16; Al104 6.29 10.89 11.50; F110 8.86 12.85 12.31; F113 7.82 10.57 12.30; F115 4.21 7.46 12.31; F116 5.25 9.73 12.30; F120 5.80 12.38 12.30; F122 6.70 7.69 12.31; Si127 5.03 11.20 15.83; C128 4.34 12.92 15.71; H129 5.04 13.67 16.09; H130 4.10 13.19 14.68; H131 3.42 13.02 16.30; C132 5.48 10.82 17.61; H133 4.58 10.85 18.24; H134 5.92 9.83 17.70; H135 6.18 11.54 18.02; C136 3.83 9.94 15.18; H137 3.47 10.22 14.19; H138 4.30 8.96 15.09; H139 2.97 9.84 15.84; O140 6.39 11.07 14.88; C141 7.49 11.94 15.08; H142 7.32 12.90 14.58; H143 7.67 12.13 16.15; H144 8.38 11.48 14.66", "the saddle": "O73 7.46 11.90 10.20; O74 6.56 9.38 10.22; O78 5.80 6.66 10.22; O79 4.83 11.39 10.23; O83 3.81 8.76 10.22; Al96 5.43 8.27 10.96; Al104 6.55 11.19 13.14; F110 8.81 12.82 12.33; F113 7.86 10.48 12.38; F115 4.28 7.69 12.30; F116 5.35 10.02 13.52; F120 5.88 12.52 12.38; F122 6.67 7.74 12.27; Si127 5.09 10.17 15.53; C128 4.08 11.69 15.80; H129 4.63 12.54 16.22; H130 3.64 12.01 14.85; H131 3.25 11.45 16.47; C132 6.30 9.56 16.81; H133 5.77 8.95 17.54; H134 7.03 8.90 16.33; H135 6.85 10.34 17.32; C136 3.93 8.74 15.28; H137 3.13 8.98 14.57; H138 4.44 7.84 14.93; H139 3.47 8.51 16.25; O140 6.70 11.40 14.84; C141 7.46 12.31 15.64; H142 7.71 13.19 15.05; H143 6.87 12.62 16.50; H144 8.37 11.83 15.98", "the path's end": "O73 7.47 11.91 10.17; O74 6.58 9.39 10.21; O78 5.80 6.67 10.23; O79 4.84 11.39 10.22; O83 3.81 8.76 10.22; Al96 5.45 8.29 10.97; Al104 7.21 11.95 13.35; F110 8.70 12.86 12.35; F113 7.84 10.64 12.42; F115 4.29 7.76 12.33; F116 6.00 10.77 14.17; F120 5.93 12.57 12.40; F122 6.68 7.75 12.26; Si127 5.02 10.90 15.56; C128 4.41 12.64 15.57; H129 5.22 13.34 15.75; H130 3.93 12.89 14.62; H131 3.66 12.76 16.36; C132 6.16 10.46 16.94; H133 5.63 10.50 17.90; H134 6.56 9.46 16.82; H135 6.99 11.17 16.97; C136 3.71 9.64 15.23; H137 3.09 9.93 14.38; H138 4.14 8.66 15.03; H139 3.05 9.55 16.10; O140 7.66 12.60 14.83; C141 8.59 13.60 15.19; H142 8.31 14.58 14.78; H143 8.61 13.68 16.28; H144 9.60 13.36 14.85"}, "notes_on_the_results": {"doubts": ["By the surface after the step, Al104 has lost 3 further bonds and risen 1.8 Å. So this path also pulls that atom from its site, and says little about the step at a more open one.", "This path leaves the surface 2.93 eV above its lowest form, so its reaction energy, and any rise to its products, overstate what the exchange has to cost."]}, "run_times": ["search for a molecule's low forms with the learned potential OrbMol-v2, 2 runs (14 to 18 atoms): 22 to 34 s each on 8 vCPUs (AMD EPYC, Intel Xeon).", "search for the step's paths with the learned potential PET-MAD and D3(BJ) (144 atoms): 4,992 s on 16 vCPUs (AMD EPYC).", "r²SCAN+rVV10 relaxation, with the learned potential PET-MAD choosing the steps, 9 runs (126 to 144 atoms): 31 to 246 s each on 16 vCPUs (AMD EPYC, AMD EPYC 9755, Intel Xeon, Intel Xeon 6975P-C).", "r²SCAN+rVV10 single point, with a search for lower electronic states, 12 runs (126 to 144 atoms): 44 to 154 s each on 16 vCPUs (AMD EPYC, Intel Xeon, Intel Xeon 6975P-C, Intel Xeon Platinum 8259CL).", "r²SCAN+rVV10 relaxation of a molecule in the DFT code, with the learned potential PET-MAD choosing the steps, 3 runs (14 to 18 atoms): 23 to 81 s each on 8 vCPUs (AMD EPYC, Intel Xeon 6975P-C).", "r²SCAN+rVV10 single point of a molecule in the DFT code, with a search for lower electronic states, 5 runs (14 to 18 atoms): 28 to 57 s each on 8 vCPUs (AMD EPYC, AMD EPYC 9755).", "r²SCAN+rVV10 search for saddles and their ends in the DFT code, with the learned potential PET-MAD choosing the steps (144 atoms): 3,506 s on 16 vCPUs (Intel Xeon).", "rev-vdW-DF2 single point of a molecule in the DFT code, with a search for lower electronic states, 4 runs (14 to 18 atoms): 32 to 42 s each on 8 vCPUs (AMD EPYC, AMD EPYC 9755).", "RPBE single point of a molecule in the DFT code, with a search for lower electronic states, 4 runs (14 to 18 atoms): 15 to 20 s each on 8 vCPUs (AMD EPYC, AMD EPYC 9755, Intel Xeon 6975P-C).", "HSE06-D3(BJ) single point of a molecule in the DFT code, with a search for lower electronic states, 3 runs (14 to 18 atoms): 38 to 69 s each on 8 vCPUs (AMD EPYC, Intel Xeon).", "ωB97M-V single point of a molecule in the DFT code, with a search for lower electronic states, 2 runs (14 to 18 atoms): 131 to 166 s each on 8 vCPUs (AMD EPYC 9755, Intel Xeon).", "rev-vdW-DF2 single point, with a search for lower electronic states, 2 runs (126 to 130 atoms): 33 to 91 s each on 16 vCPUs (AMD EPYC).", "RPBE single point, with a search for lower electronic states, 2 runs (126 to 130 atoms): 27 to 34 s each on 16 vCPUs (AMD EPYC).", "HSE06-D3(BJ) single point, with a search for lower electronic states (126 atoms): 12 s on one H200.", "ωB97M-V single point, with a search for lower electronic states (126 atoms): 25 s on one H200.", "rev-vdW-DF2 single points on 4 structures in the DFT code, with a search for lower electronic states (144 atoms): 303 s on 16 vCPUs (AMD EPYC 9755).", "RPBE single points on 4 structures in the DFT code, with a search for lower electronic states (144 atoms): 153 s on 16 vCPUs (AMD EPYC).", "HSE06-D3(BJ) single points on 4 structures in the DFT code, with a search for lower electronic states (144 atoms): 65 s on one H100.", "ωB97M-V single points on 4 structures in the DFT code, with a search for lower electronic states (144 atoms): 123 s on one H100.", "r²SCAN+rVV10 force constants by finite differences in the DFT code, 5 runs (126 to 144 atoms): 661 to 1,632 s each on 16 vCPUs (AMD EPYC, Intel Xeon 6975P-C).", "r²SCAN+rVV10 force constants by finite differences in the DFT code, 2 runs (14 to 18 atoms): 196 to 295 s each on 8 vCPUs (AMD EPYC, Intel Xeon).", "search for bound states with the learned potential PET-MAD and D3(BJ) (144 atoms): 479 s on 16 vCPUs (AMD EPYC).", "search for low forms with the learned potential PET-MAD and D3(BJ) (130 atoms): 904 s on 16 vCPUs (Intel Xeon).", "HSE06-D3(BJ) single point, with a search for lower electronic states (130 atoms): 425 s on 16 vCPUs (AMD EPYC 9755).", "ωB97M-V single point, with a search for lower electronic states (130 atoms): 1,312 s on 16 vCPUs (Intel Xeon).", "r²SCAN+rVV10 relaxation of a molecule in the DFT code, with the learned potential OrbMol-v2 choosing the steps, 2 runs (14 to 18 atoms): 19 to 24 s each on 16 vCPUs (AMD EPYC).", "HSE06-D3(BJ) single point of a molecule in the DFT code, with a search for lower electronic states (18 atoms): 10 s on one H200.", "ωB97M-V single point of a molecule in the DFT code, with a search for lower electronic states, 2 runs (14 to 18 atoms): 18 to 20 s each on one H200.", "a run of the DFT code that needed more memory (14 atoms): 55 s on 8 vCPUs (AMD EPYC)."]}